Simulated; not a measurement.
{"formula": "MgNbIrCu", "space_group": "F-43m", "property": "Mössbauer parameters", "of": {"nucleus": "193Ir"}, "method": {"name": "r²SCAN", "program": "dft", "known_error": "In our tests its isomer shifts missed 7 measured ones by 0.12 mm/s on average, of a range of 2.5, but none was in an alloy."}, "notes": ["The parameters are for atoms at rest. They are calculated with harder PAW data than usual. Velocities are for the γ ray of 73 keV.", "The hyperfine field rests on the calculated magnetic order, leaves out its orbital and dipolar parts, which can be as large, and isn't given as a value. It has hardly been tested at this nucleus, and may be several times off.", "The isomer shift is against Ir metal, from the density at the nucleus by a straight line that is fitted to the measured shifts of 7 sites. So few sites make the known error itself unsure, and five of them are complex ions, which we calculated in salts of our own choice.", "The values leave out spin–orbit coupling."], "caution": "The crystal's structure or ground state is in some doubt; see the notes after the results.", "values": {"sites": {"Ir": {"isomer_shift_mm_per_s": 1.84, "quadrupole_splitting_mm_per_s": 0, "contact_hyperfine_field_T": null}}}, "structure": {"cell": {"a": 6.244}, "sites": [["Mg", "4a", 0, 0, 0], ["Nb", "4b", 0.5, 0.5, 0.5], ["Ir", "4c", 0.25, 0.25, 0.25], ["Cu", "4d", 0.75, 0.75, 0.75]], "relaxed_in": "r²SCAN", "starting_structure": "a calculated one from the Alexandria database"}, "ground_state": {"method": "r²SCAN", "program": "dft", "energy_above_hull_meV_per_atom": 102, "magnetic_order": "ferromagnetic", "kind_of_order_is_decided_in_this_method": false}, "notes_on_the_results": {"notes": ["At Ir the calculation gives a contact hyperfine field of −4.2 T, counted as positive along the crystal's net spin moment.", "By Löwdin's projections, Ir's d orbitals hold 8.16 electrons. These counts move charge from anions to cations, so they compare only between sites with like neighbours, and to about 0.03 electron.", "The remaining notes are on the crystal's structure and ground state.", "The magnetic order is undecided, since the lowest states are too close to rank with confidence. DFT often gives a metal weak moments that the real one lacks, so this one's may not be real.", "The moments vanish in a run with spin–orbit coupling, so the magnetic order that is given may exist only without it."]}, "run_times": {"this_property": ["r²SCAN single point with electric field gradients (4 atoms, 25×25×25 k-mesh, spin-polarised, 800 eV cutoff): 3.0 min on 16 vCPUs (AMD EPYC).", "r²SCAN single point with electric field gradients (4 atoms, 19×19×19 k-mesh, spin-polarised, 800 eV cutoff): 4.8 min on 4 vCPUs (Intel Xeon).", "r²SCAN single point (4 atoms, 15×15×15 k-mesh, spin-polarised): 78 s on 4 vCPUs (AMD EPYC).", "Together these used 73 vCPU-minutes."]}}